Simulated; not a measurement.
{"formula": "Mo3SeTe3", "space_group": "R-3", "property": "random alloy", "of": {"alloy": "Mo3(Se1-xTex)4", "x": 0.75}, "method": {"name": "r²SCAN on a special quasirandom cell of 84 atoms, at 0 K and without the entropy of mixing", "program": "The DFT code, and icet 4.0 for the arrangement", "known_error": "We have no test on such alloys, and in our tests on eight alloys of two metals, the mixing energy missed the measured or fitted one by 17 meV per atom on average, and by 48 in Cu–Au."}, "notes": ["Neither end member was found to have moments, and the cell was calculated without spin.", "The distances are means over each shared site's 3 or 4 nearest atoms.", "Se is spread evenly over 2 kinds of site, though real atoms may prefer one.", "The formation energy is relative to bcc Mo, trigonal Te and trigonal Se."], "values": {"mixing_energy_meV_per_atom": 9.0, "interaction_parameter_eV_per_shared_site": 0.084, "formation_energy_eV_per_atom": -0.368, "density_g_per_cm3": 7.0, "volume_Å3_per_atom": 25.41, "volume_above_vegards_law_percent": 0.4, "mean_nearest_neighbour_distances_Å": {"Mo–Se": 2.62, "Mo–Te": 2.79}}, "structure": {"cell": {"a": 10.22, "c": 11.8}, "sites": [["Mo", "18f", 0.0135, 0.1571, 0.4039], [{"Se": 0.25, "Te": 0.75}, "6c", 0, 0, 0.217], [{"Se": 0.25, "Te": 0.75}, "18f", 0.0102, 0.3721, 0.2527]], "relaxed_in": "r²SCAN", "starting_structure": "one between the relaxed Mo3Se4 and Mo3Te4, both begun in the structure of Mo3Se4, which is a measured one from the Crystallography Open Database"}, "ground_state": {"method": "r²SCAN", "program": "dft", "energy_above_hull_meV_per_atom": 18}, "notes_on_the_results": {"notes": ["Among measured and predicted phases the hull is of Mo3Te4 (R-3), MoSe2 (P6_3/mmc) and Mo, and lies 9 meV per atom below the end members in this structure, from which the mixing energy is taken.", "The mixing energy takes the end members on the cell's own k-points, and would be 9.0 meV per atom with them on their usual meshes. In our tests on small cells of metals, the k-points left errors of up to 4 meV per atom in the mixing energy.", "The structure is the supercell's average, in Mo3Se4's symmetry, and the atoms lie up to 0.26 Å from its sites. A learned potential took the relaxation's first steps, and DFT finished it."]}, "run_times": {"this_property": ["r²SCAN single point, 3 runs (14 atoms): from 12 s (108 k-points, light settings) to 14 s (32 k-points, spin-polarised) on 4 vCPUs (AMD EPYC), summing to 39 s.", "r²SCAN single point, 9 runs: from 7 s to 41 s (both of those: 14 atoms, 108 k-points, spin-polarised, light settings) on 16 vCPUs (AMD EPYC), summing to 2.2 min.", "r²SCAN relaxation, 2 runs (14 atoms, 128 k-points, spin-polarised, 6 steps): 22 to 25 s each on 16 vCPUs (AMD EPYC).", "r²SCAN single point with band energies (14 atoms, 160 k-points, bands at 136 k-points): 18 s on 16 vCPUs (AMD EPYC).", "The learned potential PET-MAD, first guess at the structure, which DFT may not use (14 atoms): 20 s on 4 vCPUs (Intel Xeon).", "r²SCAN single point, 5 runs (14 atoms): from 16 s (48 k-points) to 26 s (32 k-points, spin-polarised) on 4 vCPUs (Intel Xeon), summing to 1.7 min.", "r²SCAN single point, 6 runs: from 9 s (14 atoms, 108 k-points, spin-polarised, light settings) to 9.1 min (84 atoms, 48 k-points) on 16 vCPUs, summing to 11 min.", "r²SCAN relaxation, 4 runs: from 19 s (14 atoms, 54 k-points, spin-polarised, 7 steps) to 5.8 min (84 atoms, 2×2×2 k-mesh, 7 steps) on 16 vCPUs (Intel Xeon), summing to 7.0 min.", "r²SCAN single point with band energies (14 atoms, 128 k-points, bands at 112 k-points): 33 s on 16 vCPUs (Intel Xeon).", "r²SCAN single point with band energies (14 atoms, 6 k-points, bands at 4 k-points): 8 s on 4 vCPUs (Intel Xeon).", "The learned potential PET-MAD, relaxations of the shaken end members, with the choice of their supercell (84 atoms): 53 s on 4 vCPUs (AMD EPYC).", "HSE06 single point with band energies, 3 runs (14 atoms, bands at 4 k-points): from 86 s (6 k-points) to 1.9 min (54 k-points) on 16 vCPUs (Intel Xeon), summing to 4.8 min.", "icet and the learned potential PET-MAD, search for a special quasirandom structure, and its relaxation to start DFT from (84 atoms): 1.7 min on 4 vCPUs (Intel Xeon).", "r²SCAN+SOC single point with band energies (14 atoms, 6 k-points, bands at 4 k-points): 26 s on 4 vCPUs (Intel Xeon).", "Together these used 7.4 vCPU-hours.", "Its runs, timed or not, include those on its pure end members."]}}